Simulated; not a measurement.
{"formula": "GdCd3", "space_group": "P6_3/mmc", "property": "Bader charges", "method": {"name": "r²SCAN, with Bader's analysis of the density", "program": "our DFT code", "known_error": "In our tests on over 100 crystals, our DFT code's and VASP's mean charges of an element differed by 0.01 e in the median, and by about 0.3 e at most, in perchlorates, where our DFT code's match a calculation with all the electrons."}, "notes": ["A Bader charge is not an oxidation state: in a salt it's usually smaller, and in an alloy it also counts how the atoms share the space.", "Our own script averages the atoms' charges, and gives any maximum of the density on a bond between two like atoms of a non-metal or metalloid to those atoms.", "Electrons between the atoms, as in an electride, count as an atom's unless the density has a maximum there.", "The remaining notes are on the crystal's structure and ground state.", "r²SCAN can choose the wrong magnetic order in a metal."], "values": {"mean_charges_e": {"Gd": 1.39, "Cd": -0.46}, "mean_basin_volumes_Å3": {"Gd": 19.8, "Cd": 24.9}}, "structure": {"cell": {"a": 6.649, "c": 4.943}, "sites": [["Gd", "2c", "1/3", "2/3", 0.25], ["Cd", "6h", 0.8405, 0.681, 0.25]], "relaxed_in": "r²SCAN", "starting_structure": "a calculated one from the Materials Project"}, "ground_state": {"method": "r²SCAN", "program": "our DFT code", "energy_above_hull_meV_per_atom": 0, "magnetic_order": "antiferromagnetic"}, "run_times": {"this_property": ["Our DFT code, r²SCAN single point with Bader charges (8 atoms, 640 k-points, spin-polarised): 2.0 min on 4 vCPUs (AMD EPYC)."]}}